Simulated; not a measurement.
{"formula": "HfC", "space_group": "Fm-3m", "property": "the elastic constants, and the bulk, shear and Young's moduli, in a hybrid", "method": {"name": "small strains in a hybrid, starting from the crystal as relaxed in PBE0", "program": "dft", "run_in": "PBE0", "as_run": ["The DFT code strained the relaxed crystal in PBE0. Its stresses are corrected for a coarse k-mesh by runs of r²SCAN. r²SCAN has next to no gap there, so that correction is rough. With unscreened exchange a metal's shear constants may be further off."], "in_general": "The crystal is strained slightly along each independent direction, in the hybrid that relaxed it and its own magnetic order. Each cell's atoms are relaxed on a coarse k-mesh, and r²SCAN's change of stress on a fine one corrects for that, except in a magnetic or correlated insulator, or where a strain nearly closes r²SCAN's gap. The moduli are Hill's means at 0 K. The DFT code relaxes the crystal and each strained cell's atoms, and gives the stresses. Our own scripts combine them and fit the constants."}, "caution": "Some of these results are doubtful; see the notes after them.", "values": {"bulk_modulus_in_GPa": 248, "shear_modulus_in_GPa": 205, "Young's_modulus_in_GPa": 482}, "structure": {"cell": {"a": 4.642}, "sites": [["Hf", "4a", 0, 0, 0], ["C", "4b", 0.5, 0.5, 0.5]], "relaxed_in": "PBE0", "starting_structure": "a calculated one from the Materials Project"}, "notes_on_the_results": {"notes": ["The DFT code strained the relaxed crystal in PBE0. Its stresses are corrected for a coarse k-mesh by runs of r²SCAN. r²SCAN has next to no gap there, so that correction is rough. With unscreened exchange a metal's shear constants may be further off.", "Elastic constants in GPa (atoms relaxed under strains of about 2%): C₁₁ = 536, C₁₂ = 105, C₄₄ = 198.", "A polycrystal, by Hill's mean: bulk modulus 248 GPa, shear modulus 205 GPa, Young's modulus 482 GPa, Poisson's ratio 0.18.", "With 2,744 k-points on the coarse mesh in place of 1,728, the bulk and shear moduli are 249 and 205 GPa, and single strains' stiffnesses move by up to 1%.", "Held at the hybrid's lattice and not its own, and with its atoms relaxed, r²SCAN gives a bulk modulus of 245 GPa and a shear modulus of 195 GPa."], "on_the_method": {"caveats": ["With 2,744 k-points on the coarse mesh in place of 1,728, the bulk and shear moduli are 249 and 205 GPa, and single strains' stiffnesses move by up to 1%."]}}, "run_times": {"this_calculation": ["r²SCAN relaxation in a fixed cell for the elastic constants (2 atoms, 25×25×25 k-mesh, 1 step): 5 s on 4 vCPUs (AMD EPYC).", "r²SCAN relaxation in a fixed cell for the elastic constants, 2 runs (2 atoms, 25×25×25 k-mesh, 1 step): 8 to 17 s each on 16 vCPUs (AMD EPYC).", "PBE0 relaxation in a fixed cell for the elastic constants, 2 runs (2 atoms, 12×12×12 k-mesh, 1 step): 52 to 53 s each on 16 vCPUs (AMD EPYC).", "r²SCAN single point for the elastic constants, 6 runs (2 atoms): from 2 s (12×12×12 k-mesh) to 14 s (25×25×25 k-mesh) on 4 vCPUs, summing to 42 s.", "PBE0 single point for the elastic constants, 2 runs (2 atoms, 14×14×14 k-mesh): 1.9 to 3.0 min each on 16 vCPUs.", "Together these used 1.9 vCPU-hours."]}}